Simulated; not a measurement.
{"formula": "K3TlLa2O6", "space_group": "C2/m", "property": "Bader charges", "method": {"name": "r²SCAN, with Bader's analysis of the density", "program": "our DFT code", "known_error": "In our tests on over 100 crystals, our DFT code's and VASP's mean charges of an element differed by 0.01 e in the median, and by about 0.3 e at most, in perchlorates, where our DFT code's match a calculation with all the electrons."}, "notes": ["A Bader charge is not an oxidation state: in a salt it's usually smaller, and in an alloy it also counts how the atoms share the space.", "Our own script averages the atoms' charges, and gives any maximum of the density on a bond between two like atoms of a non-metal or metalloid to those atoms.", "The values leave out spin–orbit coupling.", "The remaining notes are on the crystal's structure and ground state.", "The gap in r²SCAN is typically 20 to 30% too narrow, by our tests."], "values": {"mean_charges_e": {"K": 0.81, "Tl": 1.43, "La": 2.07, "O": -1.34}, "mean_basin_volumes_Å3": {"K": 19.3, "Tl": 17.6, "La": 19.0, "O": 16.4}}, "structure": {"cell": {"a": 6.259, "b": 10.845, "c": 6.576, "beta": 108.31}, "sites": [["K", "2a", 0, 0, 0], ["K", "4g", 0, 0.34, 0], ["Tl", "2d", 0, 0.5, 0.5], ["La", "4h", 0, 0.1672, 0.5], ["O", "4i", 0.2403, 0, 0.6965], ["O", "8j", 0.2285, 0.3373, 0.6987]], "relaxed_in": "r²SCAN", "starting_structure": "a calculated one from the Alexandria database"}, "ground_state": {"method": "r²SCAN", "program": "our DFT code", "energy_above_hull_meV_per_atom": 40, "magnetic_order": "none"}, "run_times": {"this_property": ["Our DFT code, r²SCAN single point with Bader charges (12 atoms, 192 k-points): 50 s on 4 vCPUs (Intel Xeon)."]}}